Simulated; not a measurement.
{"title": "A matched pair for the selective deposition of HfO₂: HfCp(NMe₂)₃, with C₆H₆ as the inhibitor, on W(110) and on SiO₂", "precursor": "HfCp(NMe₂)₃ [(cyclopentadienyl)tris(dimethylamido)hafnium]", "inhibitor": "C₆H₆ [benzene]", "co-reactant": "H₂O [water]", "series": ["Selective deposition: HfCp(NMe₂)₃ [(cyclopentadienyl)tris(dimethylamido)hafnium], after each inhibitor, on two surfaces. The first is bare W(110), and the second is amorphous SiO₂ with 4.1 OH per nm²"], "method": "Plane-wave PAW DFT, on periodic slabs. Learned potentials quenched any glass and proposed the poses and paths, and r²SCAN+rVV10 refined the lowest, so it gives the structures, bond lengths and charges. The other functionals' energies are single points on those structures, with hybrids only where the slab has a gap. A lower pose or path may exist, and only a few sorts of first reaction were searched. On a layer those were up to three sorts at what is left of the surface, and one attack on the inhibitor.", "known_errors": "Such calculations failed our test of whether they predict a measured selectivity. A kinetic rule, which we fixed beforehand, turned their energies into a call of growth on one surface, on the other, or with no selectivity. It was right for 22 of 50 published cases (44%), where always saying “no selectivity” is right for 25. Of the 25 selective cases it got 6 and had 3 backwards, and it called 9 of the other 25 selective. Where all the functionals agreed it was right for 19 of 38. On 24 further cases it got 11, as does that same guess. This tests the slabs, the energies and that rule together, and says nothing of any one energy's accuracy. The simpler comparisons of rates that are given here weren't tested themselves, and neither they nor the methods' agreement should be read as a forecast of whether or where a film grows. Each surface is one small, ideal patch, which is taken to stay as it is. A rate is that of the most reactive site that was found, however scarce, so a face with few such sites can seem as reactive as one with many. Steps, grain boundaries, dirt, later reactions, the precursor's decomposition in the gas and the growth of nuclei are left out, so a ratio of first steps' rates isn't a film's selectivity. This method's transition states missed our check against measurements: r²SCAN+rVV10 put 18 of 19, mostly of small molecules on silicon and metals, lower against the gas than experiments do, and was off by 0.38 eV on average (76% of their mean size, or 3.7 decades in a rate at 250 °C), and rev-vdW-DF2 by 0.30 eV (59%). A second check judged r²SCAN+rVV10's mean errors by pass marks that we fixed beforehand. Its measurements are mostly of small molecules, and its desorptions mostly of weakly bound ones, near 200 K. The 55 free-energy barriers to desorption from metals were 22% off, mostly too high, which passes, but is no better than guessing one value for all (rev-vdW-DF2 was 30% off, mostly too low, and misses). Without Au and Ag r²SCAN+rVV10's error is 32%, which would miss. The 31 on bare oxides and graphite were 18% off, which passes (rev-vdW-DF2 was 29% off, and misses). The 20 prefactors of desorption were 1.5 decades off, mostly too high, which only just passes, but is no better than guessing one value for all. The 16 free-energy barriers to a first reaction on metals were 26% off, mostly too low, which misses (rev-vdW-DF2 was 26% off, mostly too low, and misses). The 14 free-energy barriers to a layer's decomposition on metals were 51% off, mostly too high, which misses, and is no better than guessing one value for all (rev-vdW-DF2 was 50% off, and misses). The worst was four times too high, in a perfect layer that left its fragments no free site, and 3 more layers gave no value. The 10 chances that a precursor reacts at a collision were 4.2 decades off, too high in 8, which misses, and is no better than guessing one value for all (rev-vdW-DF2 was 4.0 decades off, too high in 8, and misses). About half of those references are our estimates from the dose that saturates a face, whereas the calculation is for its best site. The 12 chances that H₂ or CH₄ reacts at a collision with a metal were 1.6 decades off, too high in 12, which passes (rev-vdW-DF2 was 1.0 decades off, too high in 10, and passes). The 43 full layers' densities were 27% off, which misses. On metals the outcome was right for 42 of 43 molecules that react on heating, and 18 of 27 that leave whole, which misses. Another 5 of its slowest cases hadn't ended. No rate was checked for a precursor of Mo, Ru or Hf, on a native oxide, or for any precursor on a layer. The SiO₂ slab isn't in its lowest form. The values here count from the slab as it was prepared, unless they say otherwise.", "definitions": "Energies are electronic ones, in eV, with no zero-point term. A binding energy, a top and a reaction energy count from the surface and the molecule apart, and are negative where they lie lower. A reaction's top is its highest saddle, or what stands in for one, and its products may lie higher still. Its barrier is that top above the whole molecule's bound state, as it's given. No barrier was searched between that state and the gas or a path's start, so the desorption barrier is taken as the binding's size. A reaction's values are those of the site where its path was followed, and its product may lie lower at another. A table of the fastest reaction's rates takes each method's own fastest at each temperature. But on a layer each reaction's way in from the gas was followed too, and gives the top where it's the harder step. A layer's loss counts from the intact layer, with any co-reactant apart. It's that of one of the better-held molecules, so a weaker one may go sooner, and the last ones later. A method that has no value for it is given r²SCAN+rVV10's in the fates. Those and the uptakes are a freshly dosed layer's, before any co-reactant. A star marks what is bound to the surface, and ·H a molecule or ligand that has taken up a hydrogen.", "rates": {"about": "Rates are by transition-state theory, from each named method's energies on r²SCAN+rVV10's structures, with a value for each temperature. The spread is the range of the methods' logarithms. rev-vdW-DF2 and optB88-vdW are close kin, so their agreement shows little. Gases are ideal, with their translation, rigid rotation, symmetry number and spin. Calculated vibrations are r²SCAN+rVV10's harmonic ones, of the whole molecule and of the surface's light atoms that it engages. A small imaginary one counts as real, and any under 50 cm⁻¹ is raised to that. Estimated vibrations come from a rule of ours, which turns a gas's rigid motions into soft vibrations and is fitted to calculated ones, so their prefactors are only typical ones. On 919 calculated states, most of them outside that fit, it misses the free energy's thermal part by 12% on average (about 13-fold in a rate at 280 °C), and by far more with bulky ligands, so it's shifted to match a like calculated state where there is one. For a bulky precursor that is bonded or reacting on an insulator's layer, that shift instead comes from fits of ours to how tightly its structure is held, made on about 4,000 calculated states. With each face left out in turn, they miss those states' thermal part by 5% on average (about threefold in a rate at 250 °C). They're less sure in the most crowded states, and at a top that is no saddle. On a conductor's layer the same fits are used, and are less sure, since they were made on insulators. They're corrected there by half of their mean miss on the clean face, for that precursor or else for others. Every site is taken to cover 0.2 nm², to match the calculated one, to ignore its neighbours and to trap each molecule that strikes it while it's empty. Desorption follows from that by detailed balance. “At once” marks a constant over kT/h, about 10¹³ s⁻¹, where this theory fails and no spread is given. A reaction's rate is how fast an unreacted site is converted for good, if that were its only reaction. A product can fall back until its by-product leaves, or until a further step uses it up, which is assumed to take a second. Only the time that a site spends unreacted is counted, so a rate can exceed that step's. A layer's group that leaves as a molecule counts as lost only once it's in the gas. An H atom that splits off an arriving molecule on a metal is assumed not to return. The rate includes the wait for a molecule, so it can't exceed the collisions, and methods that all reach that limit may still differ on the barrier. Tunnelling, other conformers and a weakly bound molecule's free gliding are left out, so the spread isn't the whole error. These are single steps on an ideal face, and not rates of growth.", "celsius": [150, 250, 350], "pressures_Pa": {"precursor": 10, "inhibitor": 100, "co-reactant": 100}}, "surfaces": {"W(110)": {"is": "bare W(110)", "work_function_eV": {"r²SCAN+rVV10": 4.99}}, "SiO₂": {"is": "amorphous SiO₂ with 4.1 OH per nm²", "note": "This is one patch of 1.5 nm² of one glass, whose sites differ from each other and from other patches'. It has strained small rings, and hollows about 5 Å deep.", "slab's_band_edges_from_the_vacuum_eV": {"r²SCAN+rVV10": {"highest_filled": -8.15, "lowest_empty": -1.93}, "HSE06-D3(BJ)": {"highest_filled": -9.09, "lowest_empty": -1.75}}}}, "precursor_on_the_clean_surfaces": {"W(110)": {"cell": "1.13 nm², 64 atoms before the gas, 3×3 k-points and 510 eV", "doubts": ["Some of these results are doubtful; see the notes after them."], "whole_molecule": {"held_by": "3 bonds between its Hf and the face's W, 7 bonds between its C and the face's W and 2 bonds between its N and the face's W", "shortest_distances_Å": {"its Hf to the face's W": 2.91, "its C to the face's W": 2.22, "its N to the face's W": 2.3}, "its_most_stretched_bond": "Hf–C, by 90%", "bader_charge_of_the_bound_molecule_e": -1.34, "binding_energy_eV": {"r²SCAN+rVV10": -4.46, "rev-vdW-DF2": -3.85, "optB88-vdW": -3.6, "spread": "0.86 eV (19%)"}, "vibrations": "calculated", "desorption": {"log10_prefactor_per_second_at_250_C": 22.3, "log10_rate_constant_per_second": {"r²SCAN+rVV10": [-31.5, -21.2, -14.2], "rev-vdW-DF2": [-24.2, -15.3, -9.3], "optB88-vdW": [-21.2, -12.9, -7.2], "spread": [10.3, 8.3, 7.0]}}}, "fastest_reaction_by_r²SCAN+rVV10_at_250_C": {"equation": "HfCp(NMe₂)₃ → C₁₁H₂₂HfN₃* + H*, by C–H scission", "doubts": ["Its top is the highest structure on the lowest way through all that DFT's search calculated, and may be no true saddle.", "Some of these results are doubtful; see the notes after them."], "sort": "scission of one of its C–H bonds", "lengths_at_its_top_Å": {"C–H, parting": 1.48}, "bader_charge_of_the_gas's_atoms_at_its_end_e": -2.16, "barrier_eV": {"r²SCAN+rVV10": 0.51, "rev-vdW-DF2": 0.52, "optB88-vdW": 0.62, "spread": "0.11 eV (22%)"}, "vibrations": "calculated", "log10_prefactor_per_second_at_250_C": 12.9, "notes_on_the_results": {"doubts": ["An approximate top stands in for its transition state, so its rate is rough.", "On its path the molecule comes near its periodic image, so the values include that contact."]}}, "log10_rate_of_the_fastest_reaction_per_site_per_second": {"r²SCAN+rVV10": [4.1, 4.1, 4.0], "rev-vdW-DF2": [4.1, 4.1, 4.0], "optB88-vdW": [4.1, 4.1, 4.0], "spread": [0.0, 0.0, 0.0]}, "other_reactions": [{"equation": "HfCp(NMe₂)₃ → Hf(C₅H₅)(NMe₂)₂* + NMe₂*", "doubts": ["Some of these results are doubtful; see the notes after them."], "notes_on_the_results": {"doubts": ["On its path the molecule comes near its periodic image, so the values include that contact.", "Its reaction energy is that of a lower form of the product, to which no way was calculated."]}}, {"equation": "HfCp(NMe₂)₃ → Hf(NMe₂)₃* + C₅H₅*", "no_result": "DFT followed it, but its top, its product or its rate was unsound, so its values are left out. As calculated it wasn't clearly faster than those that are given, though it might be."}], "notes_on_the_results": {"doubts": ["The bound molecule comes within 2.2 Å of its periodic image, so its energy includes that contact.", "The bound molecule has a bond far longer than in the gas (Hf–C, by 90%), so it's only loosely called whole. Its binding, and the barriers that count from it, are those of a molecule that has already opened or partly come apart."]}}, "SiO₂": {"cell": "1.45 nm², 101 atoms before the gas, 1×1 k-points and 540 eV", "doubts": ["Some of these results are doubtful; see the notes after them."], "whole_molecule": {"held_by": "1 hydrogen bond between its N and the face's H", "shortest_distances_Å": {"its N to the face's H": 1.6}, "its_most_stretched_bond": "Hf–N, by 5%", "bader_charge_of_the_bound_molecule_e": 0.15, "binding_energy_eV": {"r²SCAN+rVV10": -1.3, "rev-vdW-DF2": -1.15, "optB88-vdW": -1.51, "HSE06-D3(BJ)": -1.37, "ωB97M-V": -1.32, "spread": "0.36 eV (28%)"}, "vibrations": "calculated", "desorption": {"log10_prefactor_per_second_at_250_C": 20.6, "log10_rate_constant_per_second": {"r²SCAN+rVV10": [6.2, 9.0, 10.9], "rev-vdW-DF2": [8.0, 10.4, 12.0], "optB88-vdW": [3.7, 6.9, 9.1], "HSE06-D3(BJ)": [5.4, 8.3, 10.3], "ωB97M-V": [6.0, 8.8, 10.7], "spread": [4.3, 3.5, 2.9]}}}, "fastest_reaction_by_r²SCAN+rVV10_at_250_C": {"equation": "O–H* + HfCp(NMe₂)₃ → O–Hf(C₅H₅)(NMe₂)₂* + HNMe₂", "sort": "exchange of its NMe₂ with the face's O–H", "lengths_at_its_top_Å": {"O–H, parting": 1.85, "H–N, forming": 1.02, "Hf–O, forming": 2.92}, "barrier_eV": "Its top lies below the bound state that is given.", "reaction_energy_with_the_by_product_in_the_gas_eV": {"r²SCAN+rVV10": -1.74, "rev-vdW-DF2": -1.66, "optB88-vdW": -1.95, "HSE06-D3(BJ)": -1.9, "ωB97M-V": -1.85, "spread": "0.29 eV (17%)"}, "desorption_barrier_of_the_by_product_eV": {"r²SCAN+rVV10": 0.58, "rev-vdW-DF2": 0.46, "optB88-vdW": 0.57, "HSE06-D3(BJ)": 0.44, "ωB97M-V": 0.62, "spread": "0.18 eV (31%)"}, "vibrations": "calculated"}, "log10_rate_of_the_fastest_reaction_per_site_per_second": {"r²SCAN+rVV10": [4.1, 4.1, 4.0], "rev-vdW-DF2": [4.1, 4.1, 4.0], "optB88-vdW": [4.1, 4.1, 4.0], "HSE06-D3(BJ)": [4.1, 4.1, 4.0], "ωB97M-V": [4.1, 4.1, 4.0], "spread": [0.0, 0.0, 0.0]}, "other_reactions": [{"equation": "O–H* + HfCp(NMe₂)₃ → O–Hf(NMe₂)₃* + CpH", "doubts": ["Some of these results are doubtful; see the notes after them."], "r²SCAN+rVV10": {"reaction_energy_with_the_by_product_in_the_gas_eV": -0.67}, "notes_on_the_results": {"doubts": ["Another proposed path, which might be lower, came to nothing in DFT."]}}], "notes_on_the_results": {"doubts": ["One of its paths starts from a minimum at about -1.8 eV in r²SCAN+rVV10, which lies below the bound molecule but wasn't counted as whole. A molecule that settles there is held more firmly, and may face higher barriers, than is given."]}}}, "inhibitor_on_the_clean_surfaces": {"W(110)": {"cell": "1.13 nm², 64 atoms before the gas, 3×3 k-points and 510 eV", "whole_molecule": {"held_by": "10 bonds between its C and the face's W", "shortest_distances_Å": {"its C to the face's W": 2.18}, "its_most_stretched_bond": "C–C, by 5%", "bader_charge_of_the_bound_molecule_e": -1.08, "binding_energy_eV": {"r²SCAN+rVV10": -2.93, "rev-vdW-DF2": -2.5, "optB88-vdW": -2.24, "spread": "0.69 eV (24%)"}, "vibrations": "calculated", "desorption": {"log10_prefactor_per_second_at_250_C": 17.4, "log10_rate_constant_per_second": {"r²SCAN+rVV10": [-17.9, -11.1, -6.6], "rev-vdW-DF2": [-12.8, -7.0, -3.1], "optB88-vdW": [-9.6, -4.4, -1.0], "spread": [8.3, 6.7, 5.6]}}}, "fastest_reaction_by_r²SCAN+rVV10_at_250_C": {"equation": "C₆H₆ → C₆H₅* + H*, by C–H scission", "doubts": ["Some of these results are doubtful; see the notes after them."], "sort": "scission of one of its C–H bonds", "lengths_at_its_top_Å": {"C–H, parting": 1.67}, "bader_charge_of_the_gas's_atoms_at_its_end_e": -1.75, "barrier_eV": {"r²SCAN+rVV10": 0.91, "rev-vdW-DF2": 0.84, "optB88-vdW": 0.87, "spread": "0.07 eV (8%)"}, "top_eV": {"r²SCAN+rVV10": -2.02, "rev-vdW-DF2": -1.66, "optB88-vdW": -1.37, "spread": "0.65 eV (32%)"}, "reaction_energy_eV": {"r²SCAN+rVV10": -3.08, "rev-vdW-DF2": -2.61, "optB88-vdW": -2.33, "spread": "0.75 eV (24%)"}, "vibrations": "calculated", "log10_prefactor_per_second_at_250_C": 13.5, "notes_on_the_results": {"doubts": ["By r²SCAN+rVV10 at 250 °C its H could return within a second, so its rate holds only if that H is carried off."]}}, "log10_rate_of_the_fastest_reaction_per_site_per_second": {"r²SCAN+rVV10": [4.1, 5.3, 5.4], "rev-vdW-DF2": [4.9, 5.4, 5.4], "optB88-vdW": [4.6, 5.4, 5.4], "spread": [0.8, 0.1, 0.0]}}, "SiO₂": {"cell": "1.45 nm², 101 atoms before the gas, 1×1 k-points and 540 eV", "whole_molecule": {"held_by": "no bond or hydrogen bond, going by distances", "shortest_distances_Å": {"its C to the face's H": 2.33}, "bader_charge_of_the_bound_molecule_e": 0.04, "binding_energy_eV": {"r²SCAN+rVV10": -0.66, "rev-vdW-DF2": -0.61, "optB88-vdW": -0.84, "HSE06-D3(BJ)": -0.78, "ωB97M-V": -0.7, "spread": "0.23 eV (35%)"}, "vibrations": "calculated", "desorption": {"log10_prefactor_per_second_at_250_C": 15.1, "log10_rate_constant_per_second": {"r²SCAN+rVV10": [8.5, 9.8, 10.6], "rev-vdW-DF2": [9.0, 10.2, 11.0], "optB88-vdW": [6.3, 8.0, 9.1], "HSE06-D3(BJ)": [7.1, 8.6, 9.7], "ωB97M-V": [8.0, 9.4, 10.3], "spread": [2.7, 2.2, 1.9]}}}, "reactions": "None was found, of the sorts that are searched."}}, "inhibitor_layers": {"W(110)": {"form": "a layer of C₆H₅ from C₆H₆, held by C–W bonds (C₆H₆ → C₆H₅* + ½ H₂)", "molecules_in_the_cell": 4, "molecules_per_nm2": 2.7, "height_Å": 2.9, "bonds_to_the_face": {"C–W": {"for_each_molecule": 9.5, "mean_Å": 2.38}}, "share_of_the_face_hidden_from_above": 0.86, "widest_opening_from_above_Å": 1.7, "widest_opening_with_one_missing_Å": 5.2, "energy_of_adding_the_first_eV": {"r²SCAN+rVV10": -2.03, "rev-vdW-DF2": -1.78, "optB88-vdW": -1.59, "spread": "0.44 eV (22%)"}, "loss_by_H₂O": {"equation": "C₆H₅* + H₂O → C₆H₆ + OH*", "doubts": ["Some of these results are doubtful; see the notes after them."], "top_eV": {"r²SCAN+rVV10": -0.29, "rev-vdW-DF2": -0.19, "optB88-vdW": -0.15, "spread": "0.14 eV (48%)"}, "note": "In r²SCAN+rVV10 its top is crossed far faster than this, and the rate is set by the escape of what leaves.", "reaction_energy_with_the_by_product_adsorbed_eV": {"r²SCAN+rVV10": -0.86, "rev-vdW-DF2": -0.75, "optB88-vdW": -0.78, "spread": "0.11 eV (13%)"}, "reaction_energy_with_the_by_product_in_the_gas_eV": {"r²SCAN+rVV10": 0.58, "rev-vdW-DF2": 0.35, "optB88-vdW": 0.05, "spread": "0.53 eV (91%)"}, "vibrations": "calculated", "log10_rate_per_molecule_per_second": {"r²SCAN+rVV10": [-1.8, -0.3, 0.8], "rev-vdW-DF2": [0.9, 2.0, 2.5], "optB88-vdW": [3.5, 3.1, 2.9], "spread": [5.3, 3.4, 2.1]}, "notes_on_the_results": {"doubts": ["This is of H₂O's binding. The face has rearranged under the bound molecule, in that 5 of its W–C bonds parted. The binding includes that, and no barrier to it was searched for.", "The layer is crowded, in that its weakest molecule gains 0.5 eV less than a lone one in r²SCAN+rVV10. Any one molecule's loss can relieve that, so a fast loss may only thin the layer."]}}}, "SiO₂": {"no_layer": "No layer was built, since by r²SCAN+rVV10 the whole molecule leaves within a second even at 100 °C, and no reaction that was found would leave a lasting product within an hour at 1 kPa and up to 400 °C."}}, "precursor_on_a_full_layer": {"W(110)": {"cell": "1.48 nm², with 128 atoms in the slab and its layer, 2×2 k-points and a cutoff of 510 eV", "not_searched": ["No attack on the inhibitor was searched, since none of the usual sorts suits it and this precursor.", "The clean face's reaction HfCp(NMe₂)₃ → Hf(NMe₂)₃* + C₅H₅* wasn't searched here."], "whole_molecule": {"held_by": "no bond or hydrogen bond, going by distances", "shortest_distances_Å": {"its H to an inhibitor's H": 2.18}, "height_of_its_Hf_above_the_undisturbed_layer's_highest_heavy_atom_Å": 3.9, "bader_charge_of_the_bound_molecule_e": -0.01, "binding_energy_eV": {"r²SCAN+rVV10": -0.91, "rev-vdW-DF2": -0.79, "optB88-vdW": -1.05, "spread": "0.26 eV (29%)"}, "vibrations": "estimated", "desorption": {"log10_prefactor_per_second_at_250_C": 19.1, "log10_rate_constant_per_second": {"r²SCAN+rVV10": [9.6, 11.4, 12.6], "rev-vdW-DF2": [11.1, 12.6, "at once"], "optB88-vdW": [7.9, 10.0, 11.5], "spread": [3.2, 2.6, null]}}}, "fastest_reaction_by_r²SCAN+rVV10_at_250_C": {"equation": "HfCp(NMe₂)₃ → C₁₁H₂₂HfN₃* + H*, by C–H scission", "doubts": ["Some of these results are doubtful; see the notes after them."], "sort": "scission of one of its C–H bonds", "lengths_at_its_top_Å": {"C–H, parting": 1.95}, "barrier_eV": {"r²SCAN+rVV10": 1.6, "rev-vdW-DF2": 1.53, "optB88-vdW": 1.59, "spread": "0.07 eV (4%)"}, "top_eV": {"r²SCAN+rVV10": 0.69, "rev-vdW-DF2": 0.74, "optB88-vdW": 0.54, "spread": "0.20 eV (29%)"}, "reaction_energy_eV": {"r²SCAN+rVV10": 0.2, "rev-vdW-DF2": 0.28, "optB88-vdW": 0.04, "spread": "0.24 eV (120%)"}, "vibrations": "estimated", "log10_prefactor_per_second_at_250_C": 12.2, "notes_on_the_results": {"doubts": ["By r²SCAN+rVV10 at 250 °C its H could return within a second, so its rate holds only if that H is carried off.", "Its product has a HfC₁₁H₂₂N₃ with no bond to the face or the layer. Whether that would stay wasn't calculated."]}}, "log10_rate_of_the_fastest_reaction_per_site_per_second": {"r²SCAN+rVV10": [-9.9, -8.6, -7.7], "rev-vdW-DF2": [-10.5, -9.1, -8.1], "optB88-vdW": [-8.0, -7.1, -6.5], "spread": [2.5, 2.0, 1.6]}}}, "precursor_on_a_layer_with_one_molecule_missing": {"W(110)": {"cell": "1.48 nm², with 117 atoms in the slab and its layer, 2×2 k-points and a cutoff of 510 eV", "not_searched": ["No further reaction was searched, since in the learned potential the precursor reacts freely with the face itself."], "whole_molecule": {"held_by": "bonding of its C to the face's W", "shortest_distances_Å": {"its C to the face's W": 2.15}, "height_of_its_Hf_above_the_undisturbed_layer's_highest_heavy_atom_Å": 1.8, "bader_charge_of_the_bound_molecule_e": -1.11, "binding_energy_eV": {"r²SCAN+rVV10": -2.2, "rev-vdW-DF2": -1.77, "optB88-vdW": -1.71, "spread": "0.49 eV (22%)"}, "vibrations": "estimated", "desorption": {"log10_prefactor_per_second_at_250_C": 21.0, "log10_rate_constant_per_second": {"r²SCAN+rVV10": [-5.7, -0.6, 2.9], "rev-vdW-DF2": [-0.7, 3.5, 6.3], "optB88-vdW": [0.1, 4.2, 6.9], "spread": [5.8, 4.8, 4.0]}}}, "fastest_reaction_by_r²SCAN+rVV10_at_250_C": {"equation": "HfCp(NMe₂)₃ → C₁₁H₂₂HfN₃* + H*, by C–H scission", "doubts": ["Some of these results are doubtful; see the notes after them."], "sort": "scission of one of its C–H bonds", "lengths_at_its_top_Å": {"C–H, parting": 1.42}, "barrier_eV": {"r²SCAN+rVV10": 1.44, "rev-vdW-DF2": 1.27, "optB88-vdW": 1.09, "spread": "0.35 eV (24%)"}, "top_eV": {"r²SCAN+rVV10": -0.76, "rev-vdW-DF2": -0.5, "optB88-vdW": -0.62, "spread": "0.26 eV (34%)"}, "reaction_energy_eV": {"r²SCAN+rVV10": -2.09, "rev-vdW-DF2": -1.62, "optB88-vdW": -1.7, "spread": "0.47 eV (22%)"}, "vibrations": "estimated", "log10_prefactor_per_second_at_250_C": 14.2, "notes_on_the_results": {"doubts": ["By r²SCAN+rVV10 at 250 °C its H could return within a second, so its rate holds only if that H is carried off."]}}, "log10_rate_of_the_fastest_reaction_per_site_per_second": {"r²SCAN+rVV10": [-2.5, 0.6, 2.8], "rev-vdW-DF2": [-0.5, 2.2, 1.9], "optB88-vdW": [1.7, 3.6, 2.9], "spread": [4.2, 3.0, 1.0]}}}, "comparison": {"about": "These are calculated steps on ideal slabs, and no forecast of whether or where a film grows, even where the methods agree. A rule that we built on such steps called 22 of 50 published cases of selective deposition rightly (44%), where always saying “no selectivity” gets 25. What follows comes from the same states as the rates above. The precursor's uptake is how often an empty site gains it for at least a second. Where the bound molecule stays that long, every collision is assumed to count, less any that a calculated saddle before that state turns back. Otherwise it's the collisions times the chance of its likeliest reaction that leaves its central atom there. It has a range where a product can fall back or carry that atom off, or where the whole molecule, if it ignored its neighbours, would fill most sites but leaves within a second, as the further step that uses that state up takes a second or no time. Where r²SCAN+rVV10 has a by-product leave within that second, its calculated exit is the further step, and gives no range. By our own criterion the inhibitor stays where a lone molecule takes the layer's form within 100 s at 100 Pa, and then can't return to the gas within a second. A form that loses an H to a metal, or an acidic one to a bare metallic nitride's N or a metal's adsorbed O (whose hop to the metal is assumed), stays instead unless it's over 0.2 eV uphill in free energy, with that H adsorbed or gone as H₂ at 0.1 Pa, and always where we lack the H's energy. The layer is then taken to be complete, unless heat removes one of its molecules, or takes one over the top of a scission on a metal (other than a β hydrogen's), within a second, which may only thin it, and the precursor then has no rate. Nor has it where a form that wouldn't last crosses such a top, or loses one of two fragments other than H, sooner than it returns to the gas. Otherwise, where no form stays the surface is taken to be clean, though a few molecules may still break there, and where only another form does, whose layer wasn't calculated, the precursor has no rate. A layer is full by our own cut-off on what a further molecule gains, and a missing molecule's site is as it was before the inhibitor came. Further bonds, cross-links and reactions of a molecule's leftover ligands are left out, and only a few sorts of loss were searched. A form that has given off a by-product is assumed not to return, though on a hydroxylated oxide it might, by taking a neighbouring OH's proton.", "the_inhibitor's_fate": {"W(110)": {"note": "These leave out its decomposition, which has no calculated rate.", "r²SCAN+rVV10": ["stays unless it decomposes", "stays unless it decomposes", "stays unless it decomposes"], "rev-vdW-DF2": ["stays unless it decomposes", "stays unless it decomposes", "stays unless it decomposes"], "optB88-vdW": ["stays unless it decomposes", "stays unless it decomposes", "stays but may not fill its layer"]}, "SiO₂": {"r²SCAN+rVV10": ["doesn't stay", "doesn't stay", "doesn't stay"], "rev-vdW-DF2": ["doesn't stay", "doesn't stay", "doesn't stay"], "optB88-vdW": ["doesn't stay", "doesn't stay", "doesn't stay"], "HSE06-D3(BJ)": ["doesn't stay", "doesn't stay", "doesn't stay"], "ωB97M-V": ["doesn't stay", "doesn't stay", "doesn't stay"]}}, "log10_of_the_precursor's_uptake_on_W(110)_over_that_on_SiO₂": {"without the inhibitor": {"r²SCAN+rVV10": [0.0, 0.0, 0.0], "rev-vdW-DF2": [0.0, 0.0, 0.0], "optB88-vdW": [0.0, 0.0, 0.0], "spread": [0.0, 0.0, 0.0]}}, "at_250_C": {"the inhibitor": "By r²SCAN+rVV10, on W(110) the inhibitor stays unless it decomposes, and on SiO₂ it doesn't stay. On W(110) H₂O removes a better-held molecule of the layer in about 10^0 s (C₆H₅* + H₂O → C₆H₆ + OH*, +0.6 eV), which may only thin it, as it's crowded. What that leaves can differ from the calculated gap. On W(110) no rate is given for the layer's loss by heat.", "without the inhibitor": "By r²SCAN+rVV10, on W(110) the precursor binds by 4.5 eV and stays, and is assumed to be taken up at every collision, which is an upper limit, as any barrier on its way in is left out. On W(110) its bound state already has a bond far longer than in the gas, and so is partly reacted. On SiO₂ the precursor is taken up by reacting (O–H* + HfCp(NMe₂)₃ → O–Hf(C₅H₅)(NMe₂)₂* + HNMe₂), at about 10^4 s⁻¹. Its calculated uptake is within tenfold on the two by all 3 methods. It's over 1 s⁻¹ on both by all 3 methods."}}, "run_times": {"about": "Measured hours of all the calculations that this pair draws on, most of which other records share. A card is a GPU.", "programs": ["dft", "dft", "PET-MAD-S 1.6.0", "dft-python", "simple-dftd3 1.7"], "r²SCAN+rVV10": {"core_hours": 1345.92, "card_hours": 0.39}, "rev-vdW-DF2": {"core_hours": 113.62}, "optB88-vdW": {"core_hours": 126.72}, "HSE06-D3(BJ)": {"core_hours": 2.53, "card_hours": 0.09}, "ωB97M-V": {"core_hours": 16.53, "card_hours": 0.18}, "searches, and other runs": {"core_hours": 357.48, "card_hours": 0.18}}}